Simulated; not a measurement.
{"formula": "ScNi2Ag", "space_group": "P4/mmm", "property": "relaxed structure and formation energy", "method": {"name": "r²SCAN", "program": "dft", "known_error": "On alloys and other crystals with few anions or none in our tests, it missed measured formation enthalpies by 0.05 eV per atom and volumes by 1.5% on average. Its competing phases and elements may have used any of our builds. Put on one zero, their energies agreed within 0.13 meV per atom in nine of ten, but about one magnetic run in fifty ended in another state."}, "notes": ["A learned potential took the relaxation's first steps, and DFT finished it. No distortion of lower symmetry was looked for, except any that an order of spins or orbitals brings, so the crystal may be unstable against one.", "The hull is built from a list of measured and predicted phases of these elements, in the same method. Most of those were relaxed by a learned potential and then loosely by DFT, which in a few left the potential's cell as it was.", "In our tests the cohesive energies of 22 transition metals missed by 0.4 eV per atom on average, and a compound carries its elements' errors in proportion.", "The states at the Fermi level are averaged over about 0.1 eV.", "The formation energy is relative to hcp Sc (ferromagnetic in r²SCAN, unlike the real metal; the moments lower that metal by about 40 meV per Sc atom), ferromagnetic fcc Ni and fcc Ag.", "Our list of phases has no other structure of this formula, so none was compared."], "structure": {"cell": {"a": 3.971, "c": 3.58}, "sites": [["Sc", "1a", 0, 0, 0], ["Ni", "2e", 0, 0.5, 0.5], ["Ag", "1c", 0.5, 0.5, 0]], "relaxed_in": "r²SCAN", "before_relaxation": {"source": "a calculated one from the Alexandria database", "space_group": "P4/mmm", "cell": {"a": 4.021, "c": 3.612}, "sites": [["Sc", "1a", 0, 0, 0], ["Ni", "2e", 0, 0.5, 0.5], ["Ag", "1c", 0.5, 0.5, 0]]}}, "values": {"formation_energy_eV_per_atom": -0.226, "energy_above_hull_meV_per_atom": 140, "cohesive_energy_eV_per_atom": 4.28, "band_gap_eV": 0.0, "states_at_fermi_level_per_eV_per_atom": 0.28, "unenhanced_sommerfeld_coefficient_mJ_per_K2_per_mol_of_atoms": 0.66, "density_g_per_cm3": 7.95, "volume_Å3_per_atom": 14.11, "magnetic_order": "none", "dimensions_of_bonding": 3, "is_polar": false, "nearest_neighbours_Å": {"Ni–Ag": 2.67, "Sc–Ni": 2.67}, "neighbours": {"Sc": "8 Ni at 2.67 Å and 4 Ag at 2.81 Å [cuboctahedron]", "Ni": "4 Sc at 2.67 Å, 4 Ag at 2.67 Å and 4 Ni at 2.81 Å [cuboctahedron]", "Ag": "8 Ni at 2.67 Å and 4 Sc at 2.81 Å [cuboctahedron]"}, "shortest_distances_of_other_pairs_Å": {"Sc–Sc": 3.58, "Ag–Ag": 3.58}, "lowest_mixture_of_other_formulas": [{"formula": "ScNi2", "space_group": "Fd-3m", "share_of_atoms": 0.75, "formation_energy_eV_per_atom": -0.488, "structure_is_from": "the Materials Project"}, {"formula": "Ag", "share_of_atoms": 0.25}], "energy_above_that_mixture_meV_per_atom": 140}, "notes_on_the_results": {"notes": ["No lower state came from starting with parallel spins.", "Its electrons could fill whole bands, but these overlap the next by at least 1.59 eV."]}, "run_times": {"relaxation_and_ground_state": ["The learned potential PET-OMat, first guess at the structure, which DFT may not use (4 atoms): 9 s on 4 vCPUs (AMD EPYC).", "r²SCAN single point, 4 runs (4 atoms): from 7 s (144 k-points, spin-polarised) to 10 s (588 k-points, spin-polarised, light settings) on 4 vCPUs (Intel Xeon), summing to 34 s.", "r²SCAN relaxation (4 atoms, 686 k-points, 5 steps): 12 s on 4 vCPUs (Intel Xeon).", "r²SCAN relaxation (4 atoms, 3,718 k-points, 4 steps): 9 s on 16 vCPUs (Intel Xeon).", "r²SCAN single point with band energies (4 atoms, 768 k-points, bands at 333 k-points): 11 s on 4 vCPUs (Intel Xeon).", "Together these used 6.8 vCPU-minutes."]}}